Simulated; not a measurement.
{"formula": "BaRhGe", "space_group": "P2_1/c", "property": "Bader charges", "method": {"name": "r²SCAN, with Bader's analysis of the density", "program": "our DFT code", "known_error": "In our tests on over 100 crystals, our DFT code's and VASP's mean charges of an element differed by 0.01 e in the median, and by about 0.3 e at most, in perchlorates, where our DFT code's match a calculation with all the electrons."}, "notes": ["A Bader charge is not an oxidation state: in a salt it's usually smaller, and in an alloy it also counts how the atoms share the space.", "Our own script averages the atoms' charges, and gives any maximum of the density on a bond between two like atoms of a non-metal or metalloid to those atoms.", "Electrons between the atoms, as in an electride, count as an atom's unless the density has a maximum there."], "structure": {"cell": {"a": 6.841, "b": 7.081, "c": 8.023, "beta": 123.56}, "sites": [["Ba", "4e", 0.1922, 0.1209, 0.3891], ["Rh", "4e", 0.3896, 0.6115, 0.3223], ["Ge", "4e", 0.3469, 0.6504, 0.5994]], "relaxed_in": "r²SCAN", "starting_structure": "a guess, made by putting other elements into another crystal's structure, and relaxing or resizing it with learned potentials"}, "values": {"mean_charges_e": {"Ba": 1.26, "Rh": -0.93, "Ge": -0.33}, "mean_basin_volumes_Å3": {"Ba": 29.1, "Rh": 25.6, "Ge": 26.2}}, "ground_state": {"method": "r²SCAN", "program": "our DFT code", "energy_above_hull_meV_per_atom": 20, "magnetic_order": "none"}, "notes_on_the_results": {"notes": ["The remaining notes are on the crystal's structure and ground state.", "The crystal lies 20 meV per atom above another structure of this formula, one from OQMD in space group P4/nmm."]}, "run_times": {"this_property": ["Our DFT code, r²SCAN single point with Bader charges (12 atoms, 280 k-points): 29 s on 16 vCPUs (Intel Xeon)."]}}